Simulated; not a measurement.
{"formula": "ScRhSi", "space_group": "Pnma", "property": "shifts of the vibrations at Γ with pressure", "method": {"name": "harmonic modes at Γ, from force constants by perturbation theory in r²SCAN, in cells with 2% less and more volume, with the shape and atoms relaxed", "program": "The DFT code, with our own scripts for the modes and their slopes", "known_error": "In our only test on a metal, Sb, the slope was nearly twice the measured one, while in 14 insulators without moments, half of 62 measured slopes, all under 10 cm⁻¹ per GPa, were met within 0.4."}, "notes": ["A Grüneisen parameter is −d ln ν/d ln V, and a slope is that times the frequency over the bulk modulus, both at zero pressure and 0 K.", "In our tests, two codes' Grüneisen parameters differed by up to 0.15 for lines above 170 cm⁻¹, and mostly by up to 0.4 for those from 90 to 150, and none under 90 was compared. For a line near 90 cm⁻¹ that pressure softens fast, they were −5.9 and −4.4.", "In our tests on 20 non-magnetic metals in r²SCAN, 1.5 times the k-points along each axis changed the highest line's Grüneisen parameter by 3% or less in 18, and by 10 and 14% in the other two.", "The k-points can move a metal's low modes far: in our tests a denser mesh raised one by half in one metal, and made a large imaginary one real in another."], "caution": "Some of these results are doubtful; see the notes after them.", "values": {"highest_mode_slope_cm-1_per_GPa": 4.0, "highest_mode_gruneisen_parameter": 1.63, "least_gruneisen_parameter_of_modes_from_50_cm-1": 1.1, "modes": [{"frequency_cm-1": 122, "symmetry": "Ag", "allowed_in": "Raman", "gruneisen_parameter": 1.3, "slope_cm-1_per_GPa": 1.0, "kinetic_energy_and_motion": "Rh 77%, Si 16%"}, {"frequency_cm-1": 130, "symmetry": "Au", "allowed_in": "neither Raman nor infrared", "gruneisen_parameter": 1.6, "slope_cm-1_per_GPa": 1.3, "kinetic_energy_and_motion": "Rh 92%"}, {"frequency_cm-1": 135, "symmetry": "B1u", "allowed_in": "infrared", "gruneisen_parameter": 1.1, "slope_cm-1_per_GPa": 1.0, "kinetic_energy_and_motion": "Rh 78%"}, {"frequency_cm-1": 141, "symmetry": "B3g", "allowed_in": "Raman", "gruneisen_parameter": 1.6, "slope_cm-1_per_GPa": 1.4, "kinetic_energy_and_motion": "Rh 90%"}, {"frequency_cm-1": 152, "symmetry": "B2g", "allowed_in": "Raman", "gruneisen_parameter": 2.1, "slope_cm-1_per_GPa": 2.0, "kinetic_energy_and_motion": "Rh 98%"}, {"frequency_cm-1": 153, "symmetry": "B1g", "allowed_in": "Raman", "gruneisen_parameter": 1.4, "slope_cm-1_per_GPa": 1.3, "kinetic_energy_and_motion": "Rh 74%"}, {"frequency_cm-1": 153, "symmetry": "B3u", "allowed_in": "infrared", "gruneisen_parameter": 2.2, "slope_cm-1_per_GPa": 2.2, "kinetic_energy_and_motion": "Sc 56%, Rh 34%"}, {"frequency_cm-1": 158, "symmetry": "Ag", "allowed_in": "Raman", "gruneisen_parameter": 1.4, "slope_cm-1_per_GPa": 1.4, "kinetic_energy_and_motion": "Rh 71%, Sc 22%"}, {"frequency_cm-1": 173, "symmetry": "B3u", "allowed_in": "infrared", "gruneisen_parameter": 2.19, "slope_cm-1_per_GPa": 2.4, "kinetic_energy_and_motion": "Rh 83%, Sc 16%"}, {"frequency_cm-1": 177, "symmetry": "B2g", "allowed_in": "Raman", "gruneisen_parameter": 1.58, "slope_cm-1_per_GPa": 1.8, "kinetic_energy_and_motion": "Rh 59%, Sc 30%"}, {"frequency_cm-1": 180, "symmetry": "Ag", "allowed_in": "Raman", "gruneisen_parameter": 2.2, "slope_cm-1_per_GPa": 2.5, "kinetic_energy_and_motion": "Sc 77%, Rh 23%"}, {"frequency_cm-1": 190, "symmetry": "B1u", "allowed_in": "infrared", "gruneisen_parameter": 2.02, "slope_cm-1_per_GPa": 2.4, "kinetic_energy_and_motion": "Sc 52%, Rh 40%"}, {"frequency_cm-1": 193, "symmetry": "B1g", "allowed_in": "Raman", "gruneisen_parameter": 1.68, "slope_cm-1_per_GPa": 2.0, "kinetic_energy_and_motion": "Sc 70%, Rh 22%"}, {"frequency_cm-1": 193, "symmetry": "Ag", "allowed_in": "Raman", "gruneisen_parameter": 1.49, "slope_cm-1_per_GPa": 1.8, "kinetic_energy_and_motion": "Sc 68%, Si 17%, Rh 16%"}, {"frequency_cm-1": 202, "symmetry": "B2u", "allowed_in": "infrared", "gruneisen_parameter": 2.03, "slope_cm-1_per_GPa": 2.6, "kinetic_energy_and_motion": "Sc 62%, Rh 36%"}, {"frequency_cm-1": 203, "symmetry": "B2g", "allowed_in": "Raman", "gruneisen_parameter": 1.82, "slope_cm-1_per_GPa": 2.3, "kinetic_energy_and_motion": "Sc 53%, Rh 38%"}, {"frequency_cm-1": 207, "symmetry": "Au", "allowed_in": "neither Raman nor infrared", "gruneisen_parameter": 1.85, "slope_cm-1_per_GPa": 2.4, "kinetic_energy_and_motion": "Sc 98%"}, {"frequency_cm-1": 212, "symmetry": "B3u", "allowed_in": "infrared", "gruneisen_parameter": 1.76, "slope_cm-1_per_GPa": 2.4, "kinetic_energy_and_motion": "Sc 82%, Rh 16%"}, {"frequency_cm-1": 221, "symmetry": "B3g", "allowed_in": "Raman", "gruneisen_parameter": 1.9, "slope_cm-1_per_GPa": 2.7, "kinetic_energy_and_motion": "Sc 97%"}, {"frequency_cm-1": 251, "symmetry": "B2g", "allowed_in": "Raman", "gruneisen_parameter": 1.77, "slope_cm-1_per_GPa": 2.8, "kinetic_energy_and_motion": "Sc 96%"}, {"frequency_cm-1": 252, "symmetry": "B1u", "allowed_in": "infrared", "gruneisen_parameter": 1.86, "slope_cm-1_per_GPa": 3.0, "kinetic_energy_and_motion": "Sc 88%"}, {"frequency_cm-1": 296, "symmetry": "B1u", "allowed_in": "infrared", "gruneisen_parameter": 1.88, "slope_cm-1_per_GPa": 3.5, "kinetic_energy_and_motion": "Si 80%, Sc 18%; stretches Rh–Si"}, {"frequency_cm-1": 303, "symmetry": "Ag", "allowed_in": "Raman", "gruneisen_parameter": 2.14, "slope_cm-1_per_GPa": 4.1, "kinetic_energy_and_motion": "Si 73%, Sc 21%; stretches Rh–Si"}, {"frequency_cm-1": 322, "symmetry": "B3u", "allowed_in": "infrared", "gruneisen_parameter": 1.58, "slope_cm-1_per_GPa": 3.2, "kinetic_energy_and_motion": "Si 80%, Sc 19%"}, {"frequency_cm-1": 325, "symmetry": "B2g", "allowed_in": "Raman", "gruneisen_parameter": 1.46, "slope_cm-1_per_GPa": 3.0, "kinetic_energy_and_motion": "Si 88%"}, {"frequency_cm-1": 334, "symmetry": "B3u", "allowed_in": "infrared", "gruneisen_parameter": 1.77, "slope_cm-1_per_GPa": 3.8, "kinetic_energy_and_motion": "Si 90%; stretches Rh–Si"}, {"frequency_cm-1": 336, "symmetry": "B1u", "allowed_in": "infrared", "gruneisen_parameter": 1.7, "slope_cm-1_per_GPa": 3.6, "kinetic_energy_and_motion": "Si 80%; stretches Rh–Si"}, {"frequency_cm-1": 353, "symmetry": "Au", "allowed_in": "neither Raman nor infrared", "gruneisen_parameter": 1.58, "slope_cm-1_per_GPa": 3.5, "kinetic_energy_and_motion": "Si 93%; stretches Rh–Si"}, {"frequency_cm-1": 354, "symmetry": "Ag", "allowed_in": "Raman", "gruneisen_parameter": 1.57, "slope_cm-1_per_GPa": 3.5, "kinetic_energy_and_motion": "Si 88%; stretches Rh–Si"}, {"frequency_cm-1": 358, "symmetry": "B3g", "allowed_in": "Raman", "gruneisen_parameter": 1.6, "slope_cm-1_per_GPa": 3.6, "kinetic_energy_and_motion": "Si 92%; stretches Rh–Si"}, {"frequency_cm-1": 370, "symmetry": "B2u", "allowed_in": "infrared", "gruneisen_parameter": 1.6, "slope_cm-1_per_GPa": 3.8, "kinetic_energy_and_motion": "Si 82%; stretches Rh–Si"}, {"frequency_cm-1": 377, "symmetry": "B2g", "allowed_in": "Raman", "gruneisen_parameter": 1.52, "slope_cm-1_per_GPa": 3.6, "kinetic_energy_and_motion": "Si 91%; stretches Rh–Si"}, {"frequency_cm-1": 384, "symmetry": "B1g", "allowed_in": "Raman", "gruneisen_parameter": 1.63, "slope_cm-1_per_GPa": 4.0, "kinetic_energy_and_motion": "Si 80%, Sc 16%; stretches Rh–Si"}], "bulk_modulus_GPa": 158, "percent_change_of_axes_for_1_percent_of_volume": {"a": 0.4, "b": 0.31, "c": 0.28}}, "structure": {"cell": {"a": 6.513, "b": 4.059, "c": 7.219}, "sites": [["Sc", "4c", 0.0075, 0.25, 0.1905], ["Rh", "4c", 0.1556, 0.25, 0.5636], ["Si", "4c", 0.2872, 0.25, 0.8866]], "relaxed_in": "r²SCAN", "starting_structure": "a calculated one from the Materials Project"}, "ground_state": {"method": "r²SCAN", "program": "dft", "energy_above_hull_meV_per_atom": 0, "magnetic_order": "none"}, "notes_on_the_results": {"notes": ["If it's really a metal, free electrons largely hide the infrared lines.", "A separate calculation of its harmonic spectrum, by frozen waves, found no imaginary mode at its own wavevectors.", "The remaining notes are on the crystal's structure and ground state.", "Learned potentials relaxed some other structures of this formula and put them higher, and DFT didn't calculate them, so one may still be lower."]}, "run_times": {"this_property": ["r²SCAN relaxation in a fixed cell, 6 runs (12 atoms, 450 k-points): from 15 s (2 steps) to 26 s (4 steps) on 16 vCPUs, summing to 2.0 min.", "r²SCAN DFPT Γ-point phonons with their ground state, 3 runs (12 atoms, 450 k-points): 14 to 16 min each on 16 vCPUs (AMD EPYC), summing to 44 min.", "Together these used 12 vCPU-hours."]}}